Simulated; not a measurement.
{"formula": "HfPt", "space_group": "Cmcm", "property": "relaxed structure and ground state", "method": {"name": "PBEsol", "program": "VASP 6.6.1", "in_general": "The crystal is relaxed with density functional theory in VASP, a plane-wave PAW code, using PBEsol, a GGA functional, with spin. DFT starts from a learned potential's guess (PET-MAD or PET-OMat) where that lies near the starting structure, and from the starting structure too where the guess goes far. A few collinear magnetic orders are tried wherever a moment survives, and the relaxation keeps the starting symmetry unless such an order lowers it. All this is at 0 K, for perfectly ordered crystals, without zero-point energy, spin–orbit coupling, a Hubbard U or long-range dispersion forces. VASP gives the energies, forces and stresses, and our own optimiser moves the atoms and the cell, with the stress corrected for the finite cutoff."}, "structure": {"cell": {"a": 3.349, "b": 10.235, "c": 4.263}, "sites": [["Hf", "4c", 0, 0.1425, 0.25], ["Pt", "4c", 0, 0.4081, 0.25]], "relaxed_in": "PBEsol", "starting_structure": "a calculated one from the Materials Project", "before_relaxation": {"space_group": "Cmcm", "cell": {"a": 3.37, "b": 10.32, "c": 4.263}, "sites": [["Hf", "4c", 0, 0.1423, 0.25], ["Pt", "4c", 0, 0.4069, 0.25]]}}, "values": {"volume_Å3_per_atom": 18.26, "density_g_per_cm3": 16.98, "formation_energy_eV_per_atom": -1.128, "band_gap_eV": 0.0, "magnetic_order": "none"}, "notes_on_the_results": {"notes": ["Relaxed HfPt: space group Cmcm, 4 atoms in the primitive cell, 18.26 Å³ per atom, 16.98 g/cm³", "Neighbours: Hf has 7 Pt (1 at 2.72, 4 at 2.76 and 2 at 2.93 Å) and 6 Hf (2 at 3.35 and 4 at 3.49 Å). Pt has 7 Hf (1 at 2.72, 4 at 2.76 and 2 at 2.93 Å) and 2 Pt at 2.84 Å.", "Formation energy: −1.128 eV per atom, from hcp Hf (space group P6_3/mmc) and fcc Pt (space group Fm-3m).", "Magnetism: no moments. No lower state came from starting with parallel spins.", "Band gap (PBEsol): none, so it is a metal. The density of states at the Fermi level, averaged over about 0.1 eV, is 0.43 per eV per atom."]}, "run_times": {"this_calculation": ["VASP, PBEsol single point, 3 runs (4 atoms, light settings): from 19 s (72 k-points, spin-polarised) to 45 s (320 k-points, spin-polarised) on 16 vCPUs, summing to 95 s.", "The learned potential PET-OMat, finite-difference Hessian to precondition DFT's relaxation, 2 runs (4 atoms): 12 to 13 s each on 4 vCPUs (AMD EPYC).", "VASP, PBEsol relaxation, 2 runs (4 atoms): 58 s (240 k-points, 4 steps) and 4.3 min (1,536 k-points, 3 steps) on 16 vCPUs (AMD EPYC).", "VASP, PBEsol single point with band energies (4 atoms, 576 k-points, bands at 261 k-points): 59 s on 16 vCPUs (AMD EPYC).", "Together these used 2.1 vCPU-hours."]}}